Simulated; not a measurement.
{"formula": "Pa2O2SeS2", "space_group": "R-3m", "property": "orbital make-up of the electronic states", "method": {"name": "r²SCAN+rVV10, with Löwdin's projections of the states", "program": "our DFT code", "known_error": "In our tests on 61 crystals, our DFT code and VASP agreed within 0.05 eV on a centre and 1 point on a share nine times in ten, but another choice of orbitals often changes a share by 10 to 60% of itself, and typically moves a centre by 0.1 eV, or by 0.3 for an early metal's d and 0.7 for a metal's p."}, "notes": ["Our DFT code projects the states on free atoms' orbitals, made orthogonal by Löwdin's method, and our own script averages over energy, so counts and shares are approximate.", "A shell's centre is the mean energy of the middle 80% of its filled states, over all its element's atoms, and its marks are the means around their 10% and 90% points. Its count includes its share of the bonds, so a formally empty shell has one too.", "What a shell has below the lowest energy that is counted, as in the 2s bands of N, O and F, is left out, so its count can be short.", "Energies are from the valence-band top, and states are counted down to −12 eV. A shell may have gaps between its marks, so its centre is a mean and needn't be a level. Weight in a distant band can pull a mark far out, and the centre too.", "In reality the 5f states of Pa are much changed by spin–orbit coupling and by correlation, which are left out, so their figures are only a rough guide.", "The shares of the highest filled and the lowest empty state are means over any states that are degenerate with them. Those within 0.3 eV can differ, since a flatter band nearby can outweigh that state.", "The rest of the states lies in shells that aren't named, such as most elements' outer s, or in no orbital, as between the atoms. Most metals' empty p shells aren't projected on, so their neighbours' counts and shares take in part of that weight.", "The d shell of Pa is wide enough to take in part of the neighbours' states, so its weight in the filled states can be too high.", "These states are calculated without spin–orbit coupling, which would split Se 4p.", "The remaining notes are on the crystal's structure and ground state.", "Few compounds of Pa have been made, so a missing competing phase is likelier than usual.", "With spin–orbit coupling a gap in r²SCAN+rVV10 is usually too narrow, so it needn't be nearer the real one than the gap without."], "caution": "The crystal's structure or ground state is in some doubt; see the notes after the results.", "structure": {"cell": {"a": 3.832, "c": 32.101}, "sites": [["Pa", "6c", 0, 0, 0.4036], ["O", "6c", 0, 0, 0.2695], ["Se", "3a", 0, 0, 0], ["S", "6c", 0, 0, 0.1212]], "relaxed_in": "r²SCAN+rVV10", "starting_structure": "a calculated one from the Alexandria database"}, "values": {"filled_shells": {"Pa 6d": {"electrons_per_atom": 2.0, "centre_eV": -4.24, "lower_mark_eV": -8.6, "upper_mark_eV": -1.7}, "Pa 5f": {"electrons_per_atom": 1.6, "centre_eV": -2.63, "lower_mark_eV": -5.4, "upper_mark_eV": -1.2}, "O 2p": {"electrons_per_atom": 4.5, "centre_eV": -4.82, "lower_mark_eV": -6.0, "upper_mark_eV": -2.1}, "Se 4p": {"electrons_per_atom": 4.4, "centre_eV": -2.1, "lower_mark_eV": -4.5, "upper_mark_eV": -0.8}, "S 3p": {"electrons_per_atom": 4.3, "centre_eV": -2.15, "lower_mark_eV": -3.7, "upper_mark_eV": -1.2}}, "shares_within_0.3_eV_of_the_valence_band_top_percent": {"Se 4p": 56, "S 3p": 19, "Pa 5f": 13, "O 2p": 8, "Pa 6d": 2, "the rest": 2}, "shares_within_0.3_eV_of_the_conduction_band_bottom_percent": {"Pa 5f": 87, "Pa 6d": 5, "S 3p": 4, "O 2p": 1, "Se 4p": 1, "the rest": 1}, "shares_of_the_highest_filled_state_percent": {"Se 4p": 59, "S 3p": 18, "Pa 5f": 10, "O 2p": 9, "Pa 6d": 2, "the rest": 2}, "shares_of_the_lowest_empty_state_percent": {"Pa 5f": 70, "Pa 6d": 14, "S 3p": 7, "O 2p": 5, "the rest": 3}}, "ground_state": {"method": "r²SCAN+rVV10", "program": "our DFT code", "energy_above_hull_meV_per_atom": 18, "magnetic_order": "none"}, "notes_on_the_results": {"notes": ["The remaining notes are on the crystal's structure and ground state.", "At its size, the gap in r²SCAN+rVV10 is typically 20 to 40% too narrow, by our tests, and can be under half the real one."]}, "run_times": {"this_property": ["Our DFT code, r²SCAN+rVV10 single point with density of states (7 atoms, 9×9×9 k-mesh, 17×17×17 k-mesh for the density of states): 30 s on 16 vCPUs (Intel Xeon)."]}}